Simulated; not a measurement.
{"formula": "K3TlTe2", "space_group": "Ibam", "property": "relaxed structure and formation energy", "method": {"name": "r²SCAN+rVV10", "program": "our DFT code"}, "notes": ["A learned potential took the relaxation's first steps, and DFT finished it. No distortion of lower symmetry was looked for, except any that an order of spins or orbitals brings, so the crystal may be unstable against one.", "The values with spin–orbit coupling rest on a further run, with no atom moved. All the others leave it out. In our tests on six compounds, our DFT code and VASP differed by 0.01 eV per atom on average in the coupling's effect on the formation energy.", "The hull is built from a list of measured and predicted phases of these elements, in the same method. Most of those were relaxed by a learned potential and then loosely by DFT, which in a few left the potential's cell as it was.", "Without spin–orbit coupling, which lowers free atoms of Tl, Pb, Bi and Po, the cohesive energy is too high.", "A label such as K1 counts that element's sites, in the structure's order.", "The formation energy is relative to bcc K, hcp Tl and trigonal Te.", "Our list of phases has no other structure of this formula, so none was compared.", "The gap in r²SCAN+rVV10 is typically 20 to 30% too narrow, by our tests."], "structure": {"cell": {"a": 7.218, "b": 17.94, "c": 7.24}, "sites": [["K", "4a", 0, 0, 0.25], ["K", "8j", 0.2369, 0.3211, 0], ["Tl", "4b", 0.5, 0, 0.25], ["Te", "8j", 0.251, 0.6268, 0]], "relaxed_in": "r²SCAN+rVV10", "before_relaxation": {"source": "a calculated one from the Alexandria database", "space_group": "Ibam", "cell": {"a": 7.39, "b": 18.066, "c": 7.392}, "sites": [["K", "4a", 0, 0, 0.25], ["K", "8j", 0.2318, 0.32, 0], ["Tl", "4b", 0.5, 0, 0.25], ["Te", "8j", 0.2499, 0.6254, 0]]}}, "values": {"formation_energy_eV_per_atom": -0.956, "energy_above_hull_meV_per_atom": 36, "cohesive_energy_eV_per_atom": 2.64, "band_gap_eV": 1.26, "gap_is_direct": false, "least_direct_gap_eV": 1.34, "density_g_per_cm3": 4.09, "volume_Å3_per_atom": 39.06, "magnetic_order": "none", "formation_energy_with_spin_orbit_eV_per_atom": -0.94, "band_gap_with_spin_orbit_eV": 1.19, "least_direct_gap_with_spin_orbit_eV": 1.24, "dimensions_of_bonding": 3, "is_polar": false, "nearest_neighbours_Å": {"K–Te": 3.42, "Tl–Te": 3.43}, "neighbours": {"K1": "4 Te at 3.42 Å, 2 Tl at 3.61 Å and 2 K at 3.62 Å [KTe₄ tetrahedron, angles 97 to 117°]", "K2": "5 Te at 3.49 to 3.81 Å and 2 Tl at 4.06 Å", "Tl": "4 Te at 3.43 Å, 6 K (2 at 3.61 and 4 at 4.06 Å) and 2 Tl at 3.62 Å [TlTe₄ tetrahedron, angles 97 to 116°]", "Te": "7 K at 3.42 to 3.81 Å and 2 Tl at 3.43 Å"}, "lowest_mixture_of_other_formulas": [{"formula": "K2Te", "space_group": "Fm-3m", "share_of_atoms": 0.5, "formation_energy_eV_per_atom": -1.205, "structure_is_from": "the Materials Project"}, {"formula": "KTlTe", "space_group": "Pnma", "share_of_atoms": 0.5, "formation_energy_eV_per_atom": -0.779, "structure_is_by_analogy": true}], "energy_above_that_mixture_meV_per_atom": 36}, "notes_on_the_results": {"notes": ["Through its 4 Te, Tl shares edges with 2 Tl. That count leaves out K.", "The relaxed crystal is itself among the listed phases, one from Alexandria.", "No moments survive from a start with parallel spins.", "The band gap is indirect, from a point near k = (0.4, 1, 0) to the zone-boundary point k = (0, 1, 0). The least direct gap lies at a point near k = (0.3, 1, 0). Here k is in the reciprocal axes of the conventional cell."], "on_the_method": {"known_error": "On compounds with a large volume per atom in our tests, it missed measured formation enthalpies by 0.06 eV per atom and volumes by 1.7% on average. Its competing phases and elements may have used any of our builds. Put on one zero, their energies agreed within 0.13 meV per atom in nine of ten, but about one magnetic run in fifty ended in another state."}}, "run_times": {"relaxation_and_ground_state": ["The learned potential PET-MAD, first guess at the structure, which DFT may not use (12 atoms): 14 s on 4 vCPUs (AMD EPYC).", "Our DFT code, r²SCAN+rVV10 single point, 2 runs (12 atoms): 10 s (16 k-points) and 23 s (24 k-points, spin-polarised) on 4 vCPUs (Intel Xeon).", "Our DFT code, r²SCAN+rVV10 relaxation, 2 runs (12 atoms): 8 s (24 k-points, 5 steps) and 9 s (75 k-points, 2 steps) on 16 vCPUs (Intel Xeon).", "Our DFT code, r²SCAN+rVV10 single point with band energies, 2 runs (12 atoms, 24 k-points): 13 s (bands at 46 k-points) and 13 s (bands at 35 k-points) on 16 vCPUs (Intel Xeon).", "Our DFT code, r²SCAN+rVV10+SOC single point with band energies (12 atoms, 16 k-points, bands at 13 k-points): 14 s on 16 vCPUs (Intel Xeon).", "Together these used 18 vCPU-minutes."]}}